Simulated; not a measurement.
{"formula": "Ag5Al3", "space_group": "Fmm2", "property": "orbital make-up of the electronic states", "method": {"name": "r²SCAN, with Löwdin's projections of the states", "program": "our DFT code", "known_error": "In our tests on 61 crystals, our DFT code and VASP agreed within 0.05 eV on a centre and 1 point on a share nine times in ten, but another choice of orbitals often changes a share by 10 to 60% of itself, and typically moves a centre by 0.1 eV, or by 0.3 for an early metal's d and 0.7 for a metal's p."}, "notes": ["Our DFT code projects the states on free atoms' orbitals, made orthogonal by Löwdin's method, and our own script averages over energy, so counts and shares are approximate.", "A shell's centre is the mean energy of the middle 80% of its filled states, over all its element's atoms, and its marks are the means around their 10% and 90% points. Its count includes its share of the bonds, so a formally empty shell has one too.", "Energies are from the Fermi level, and states are counted down to −12 eV, or −17 for Al 3p. A shell may have gaps between its marks, so its centre is a mean and needn't be a level. Weight in a distant band can pull a mark far out, and the centre too.", "Densities of states are of both spins, and are converged to about 5%, except beside narrow peaks and in dips. Those at the Fermi level are averaged over about 0.1 eV, so beside a steep edge they take in its tail."], "caution": "Some of these results are doubtful; see the notes after them.", "values": {"filled_shells": {"Ag 4d": {"electrons_per_atom": 9.8, "centre_eV": -5.47, "lower_mark_eV": -6.7, "upper_mark_eV": -4.1}, "Al 3p": {"electrons_per_atom": 2.5, "centre_eV": -3.93, "lower_mark_eV": -7.7, "upper_mark_eV": -0.7}}, "states_at_the_fermi_level_per_eV_per_atom": 0.32, "mean_states_per_eV_per_atom_in_ranges_from_the_fermi_level": {"−1.5 to 0 eV": 0.29, "−0.3 to 0 eV": 0.31, "0 to 0.3 eV": 0.3, "0 to 1.5 eV": 0.27}, "shares_at_the_fermi_level_percent": {"Al 3p": 45, "Ag 4d": 11, "the rest": 45}, "states_at_the_fermi_level_per_eV_per_atom_of_its_element": {"Ag 4d": 0.056, "Al 3p": 0.38}}, "structure": {"cell": {"a": 5.904, "b": 7.975, "c": 11.243}, "sites": [["Ag", "4a", 0, 0, 0], ["Ag", "4a", 0, 0, 0.2471], ["Ag", "4a", 0, 0, 0.5145], ["Ag", "8b", 0.25, 0.25, 0.3719], ["Al", "4a", 0, 0, 0.7578], ["Al", "8b", 0.25, 0.25, 0.1239]], "relaxed_in": "r²SCAN", "starting_structure": "a calculated one from the Alexandria database"}, "ground_state": {"method": "r²SCAN", "program": "our DFT code", "energy_above_hull_meV_per_atom": 34, "magnetic_order": "none"}, "notes_on_the_results": {"notes": ["Within 1.5 eV of the Fermi level the density of states, per eV and atom and averaged over about 0.1 eV, is highest (0.33) at +1.45 eV. Within 1.5 eV of the Fermi level it is lowest (0.20) at +0.75 eV.", "The rest of the states lies in shells that aren't named, such as most elements' outer s, or in no orbital, as between the atoms. At the Fermi level it is so large that the named shells are a poor description. Most metals' empty p shells aren't projected on, so their neighbours' counts and shares take in part of that weight.", "The remaining notes are on the crystal's structure and ground state.", "Another structure of this formula, one from Alexandria in space group C2/m, lies 13 meV per atom below the crystal."]}, "run_times": {"this_property": ["Our DFT code, r²SCAN single point with density of states (8 atoms, 8×8×8 k-mesh, 15×15×15 k-mesh for the density of states): 39 s on 16 vCPUs (Intel Xeon)."]}}